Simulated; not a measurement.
{"material": "amorphous SiO₂/largely crystalline HfO₂ with an oxide layer of 50% Ce and 50% In", "family": "dipole layers between amorphous silica and largely crystalline hafnia", "design": {"dopant": "Ce", "codopant": "In", "share": 50}, "added_cations_1e14_per_cm2": {"Ce": 3.63, "In": 3.63}, "method": "Learned potentials made this structure. NEP89 quenched the two films, and PET-MAD relaxed them, and then, with every mass set to 25 u, melted the middle of the stack at 5000 K, held it at 3200 K for 4.5 ps, cooled it to 1400 K in 9 ps and then to 100 K, and relaxed it. r²SCAN at 500 eV (PAW, Γ point, dipole correction) then relaxed it for up to 12 steps, towards 0.12 eV/Å. Atoms tagged 0 stayed where the potentials put them, and those tagged 2 moved as one body. The undoped stacks' and crystalline oxides' values were calculated beforehand in the DFT code, with the same PAW files. A threshold shift is the vacuum step of a blank, which is the same stack with a layer of HfO₂, less this stack's.", "check_against_measurements": "This method missed its check: for six elements, differences between mean shifts were 0.32 V off, where 0.25 was allowed and predicting no change gives 0.44. That supports a large change's direction, and not its size. The other quantities are unchecked. No measured shift was compared for Ce. No measured shift was compared for In.", "limits": "There is no silicon channel, gate metal or fixed charge, and the layer was put at the interface by hand. The potentials have no explicit long-range electrostatics. PET-MAD's energies favour large dipoles more than r²SCAN's do, so it probably exaggerates differences between layers. The slab's free faces can set its gap. The melt's height is fixed by an assumed volume for each oxide, which the added thickness mostly repeats.", "note": "This is one small glass. Its step scatters from glass to glass by 0.6 to 1.2 V, depending on the layer, so only the mean of many is a prediction. A state's shares are as the DFT code divides it among the atoms, and another division would give other shares.", "zero_of_the_shifts": "The blank only adds HfO₂ to HfO₂, which should shift nothing, yet its vacuum step lies 0.26 ± 0.05 V from that of the stack with no layer, for an unknown cause. So the zero of these shifts is unsure by about that much, and those from the blank were mostly more negative than the measured ones.", "threshold_shift_of_all_cells_V": {"mean": -0.339, "standard_error": 0.061, "cells": 121, "mean_from_the_stack_with_no_layer": -0.083}, "r2SCAN": {"vacuum_step_hafnia_less_silica_eV": 0.103, "slab_gap_eV": 0.654, "highest_filled_state_shares": {"O": 0.95, "Si": 0.0, "Hf": 0.04, "Ce": 0.0, "In": 0.0}, "lowest_empty_state_shares": {"O": 0.03, "Si": 0.0, "Hf": 0.0, "Ce": 0.97, "In": 0.0}, "threshold_shift_V": -1.492, "largest_force_left_eV_per_angstrom": 0.069, "dopants": {"Ce": {"effective_coordination_number": 4.65, "oxygen_bond_angstrom": 2.205, "share_of_its_oxygens_on_Si": 0.25, "share_of_its_oxygens_on_Hf": 0.7}, "In": {"effective_coordination_number": 4.61, "oxygen_bond_angstrom": 2.105, "share_of_its_oxygens_on_Si": 0.37, "share_of_its_oxygens_on_Hf": 0.68}}, "Si_O_Si_bridges": 42, "oxygens_on_one_Si": 12, "O_O_bonds": 0}, "structure_from_the_learned_potentials": {"cell_angstrom": [10.5, 10.5, 29.0], "elements": "O O O Si O O Si Si O O O O O O Si O O Si Si O O O Si O O Si Si Si Si O O O Si Si O O O O O O O O O Si O Si O O O O O O Si Si Si O Si O Si O Si O O Si O Si Si O O O O O O O Hf O O O Hf O O O Hf O O O O Hf Hf Hf O Hf Hf Hf O Hf Hf O Hf O Hf Hf O O O Hf Hf O O O O O Hf O O O Hf O O O Hf Hf O Hf O Hf Hf O O O O O O O O O Hf O O O O O O O O O Ce O O O O O O In Ce O Ce In O O O Ce In O O In", "tags": "0010101110110011100001100000111101010111100011001100110001111111000011002121222112111212221121211121112122122111121222122221211111122211222212121111111111111111111111", "positions_angstrom": [[1.993, 1.491, 8.739], [4.124, 2.274, 7.342], [7.805, 6.54, 14.471], [9.264, 4.665, 5.817], [8.934, 9.158, 9.987], [5.684, 2.677, 5.31], [4.669, 9.884, 9.435], [5.237, 3.035, 12.577], [7.921, 1.042, 9.957], [8.797, 4.752, 7.372], [5.675, 8.181, 12.81], [1.052, 5.601, 9.274], [2.145, 7.383, 7.802], [10.11, 0.345, 8.494], [6.875, 5.074, 10.862], [9.302, 8.348, 12.372], [2.953, 3.633, 9.701], [0.971, 0.713, 7.731], [4.201, 2.12, 5.736], [4.209, 0.537, 5.374], [8.827, 8.846, 5.827], [7.494, 10.226, 12.081], [8.661, 10.435, 9.06], [0.707, 1.694, 6.448], [6.186, 9.282, 5.806], [2.077, 8.446, 6.569], [9.853, 7.606, 6.137], [4.667, 9.713, 6.195], [6.817, 0.825, 11.125], [3.77, 7.162, 11.364], [8.471, 4.818, 11.35], [6.784, 4.593, 9.284], [0.854, 7.152, 8.766], [9.368, 3.434, 10.957], [7.365, 2.613, 7.441], [6.409, 2.019, 12.108], [4.688, 10.034, 7.783], [3.19, 9.979, 10.081], [0.498, 3.543, 10.856], [0.648, 7.933, 10.136], [4.31, 8.596, 15.33], [10.065, 7.369, 7.763], [2.804, 2.816, 5.163], [7.881, 3.848, 8.359], [5.455, 0.58, 10.251], [9.039, 2.493, 13.84], [1.689, 9.894, 7.174], [1.978, 3.761, 7.44], [2.138, 5.226, 11.691], [6.54, 6.616, 10.963], [3.549, 8.567, 5.894], [7.71, 10.076, 7.83], [2.645, 6.602, 12.401], [1.689, 4.543, 10.316], [2.926, 2.761, 8.309], [8.186, 3.61, 5.144], [1.425, 3.113, 6.055], [5.422, 8.568, 9.982], [10.162, 8.878, 10.999], [8.181, 0.855, 17.773], [5.332, 7.657, 11.341], [9.06, 2.39, 12.148], [5.271, 3.367, 14.178], [8.51, 9.659, 13.198], [9.304, 6.249, 5.401], [7.235, 2.443, 5.819], [7.643, 9.903, 6.22], [7.726, 0.898, 5.528], [8.95, 3.223, 9.417], [7.973, 1.628, 14.654], [0.268, 4.088, 5.484], [0.856, 7.983, 5.586], [8.342, 4.837, 23.803], [1.552, 6.583, 17.991], [1.798, 3.085, 23.427], [4.067, 3.1, 18.112], [8.34, 1.338, 23.799], [0.327, 10.086, 22.042], [9.713, 8.335, 22.328], [0.391, 5.476, 15.141], [0.099, 10.064, 17.742], [0.325, 3.087, 22.04], [3.215, 10.242, 15.77], [0.084, 3.276, 17.49], [9.522, 5.019, 20.075], [3.05, 10.092, 21.844], [2.583, 1.743, 15.831], [1.799, 10.086, 23.43], [1.799, 6.584, 23.423], [7.05, 6.585, 23.431], [5.416, 10.111, 18.815], [5.789, 4.176, 18.72], [4.465, 8.337, 22.326], [4.338, 2.798, 16.075], [3.093, 8.338, 23.796], [3.453, 10.048, 19.589], [8.345, 6.782, 19.748], [5.384, 6.187, 15.52], [7.046, 3.085, 23.428], [3.798, 2.432, 12.186], [0.19, 5.052, 18.485], [0.398, 8.312, 18.509], [0.65, 1.336, 23.855], [5.078, 0.876, 15.883], [3.093, 4.835, 23.794], [9.713, 1.336, 22.328], [2.901, 2.945, 19.752], [5.902, 8.339, 23.856], [5.575, 3.084, 22.038], [4.18, 6.784, 18.0], [4.163, 1.367, 20.269], [9.526, 6.722, 18.055], [5.792, 8.111, 18.404], [3.051, 6.587, 21.84], [2.972, 4.405, 15.95], [5.577, 6.587, 22.041], [4.46, 1.335, 22.328], [0.652, 4.838, 23.853], [9.391, 1.254, 20.135], [8.301, 10.086, 21.845], [7.048, 10.086, 23.428], [9.711, 4.836, 22.328], [8.343, 8.336, 23.801], [6.114, 7.9, 14.766], [0.652, 8.333, 23.854], [2.998, 6.582, 19.611], [10.245, 1.355, 18.401], [6.697, 6.035, 18.828], [6.71, 2.661, 19.447], [9.823, 8.194, 20.179], [7.329, 8.527, 19.568], [8.299, 6.586, 21.845], [0.327, 6.585, 22.034], [5.901, 4.836, 23.853], [6.57, 8.724, 16.683], [1.988, 8.439, 19.704], [4.464, 4.835, 22.324], [5.899, 1.335, 23.854], [3.046, 3.081, 21.841], [3.092, 1.337, 23.804], [4.345, 4.818, 20.138], [8.297, 3.089, 21.844], [4.401, 8.212, 20.161], [5.579, 10.087, 22.035], [2.691, 10.469, 13.491], [5.745, 4.388, 11.798], [9.681, 6.018, 13.676], [9.793, 10.403, 13.796], [3.297, 6.269, 13.814], [0.592, 10.108, 11.481], [8.507, 4.054, 14.093], [1.262, 7.435, 12.722], [1.61, 1.538, 19.279], [7.142, 0.295, 16.032], [2.506, 0.83, 11.582], [1.738, 8.703, 15.587], [7.191, 0.604, 19.726], [0.985, 9.274, 13.744], [0.113, 2.507, 14.189], [1.798, 4.716, 19.649], [3.038, 9.966, 17.691], [3.12, 6.662, 15.869], [6.756, 4.702, 15.031], [6.118, 3.749, 16.756], [7.613, 9.304, 14.483], [1.191, 3.405, 15.602]]}, "structure_after_r2SCAN": {"cell_angstrom": [10.5, 10.5, 29.0], "elements": "O O O Si O O Si Si O O O O O O Si O O Si Si O O O Si O O Si Si Si Si O O O Si Si O O O O O O O O O Si O Si O O O O O O Si Si Si O Si O Si O Si O O Si O Si Si O O O O O O O Hf O O O Hf O O O Hf O O O O Hf Hf Hf O Hf Hf Hf O Hf Hf O Hf O Hf Hf O O O Hf Hf O O O O O Hf O O O Hf O O O Hf Hf O Hf O Hf Hf O O O O O O O O O Hf O O O O O O O O O Ce O O O O O O In Ce O Ce In O O O Ce In O O In", "tags": "0010101110110011100001100000111101010111100011001100110001111111000011002121222112111212221121211121112122122111121222122221211111122211222212121111111111111111111111", "positions_angstrom": [[1.993, 1.491, 8.739], [4.124, 2.274, 7.342], [8.12, 6.564, 14.169], [9.264, 4.665, 5.817], [8.946, 9.097, 9.923], [5.684, 2.677, 5.31], [4.73, 9.903, 9.435], [5.333, 3.036, 12.516], [8.058, 1.071, 9.948], [8.797, 4.752, 7.372], [5.879, 8.324, 12.65], [1.044, 5.601, 9.256], [2.145, 7.383, 7.802], [10.11, 0.345, 8.494], [6.934, 5.082, 10.824], [9.521, 8.393, 12.31], [2.994, 3.656, 9.682], [0.971, 0.713, 7.731], [4.201, 2.12, 5.736], [4.209, 0.537, 5.374], [8.827, 8.846, 5.827], [7.786, 10.329, 12.108], [8.68, 10.412, 9.043], [0.707, 1.694, 6.448], [6.186, 9.282, 5.806], [2.077, 8.446, 6.569], [9.853, 7.606, 6.137], [4.667, 9.713, 6.195], [6.981, 0.815, 11.128], [3.906, 7.128, 11.369], [8.519, 4.789, 11.302], [6.783, 4.579, 9.267], [0.854, 7.152, 8.766], [9.431, 3.426, 10.893], [7.365, 2.613, 7.441], [6.502, 2.027, 12.045], [4.688, 10.034, 7.783], [3.305, 10.157, 10.16], [0.556, 3.56, 10.819], [0.726, 7.94, 10.14], [4.592, 8.611, 15.117], [10.065, 7.369, 7.763], [2.804, 2.816, 5.163], [7.881, 3.848, 8.359], [5.683, 0.465, 10.223], [9.352, 2.483, 13.741], [1.689, 9.894, 7.174], [1.978, 3.761, 7.44], [2.154, 5.265, 11.654], [6.647, 6.631, 10.9], [3.549, 8.567, 5.894], [7.71, 10.076, 7.83], [2.816, 6.549, 12.412], [1.732, 4.562, 10.281], [2.926, 2.761, 8.309], [8.186, 3.61, 5.144], [1.425, 3.113, 6.055], [5.387, 8.493, 9.852], [10.23, 8.952, 10.902], [8.645, 0.842, 17.635], [5.443, 7.675, 11.259], [9.193, 2.362, 12.073], [5.506, 3.382, 14.098], [8.832, 9.715, 13.162], [9.304, 6.249, 5.401], [7.235, 2.443, 5.819], [7.643, 9.903, 6.22], [7.726, 0.898, 5.528], [9.003, 3.236, 9.363], [8.334, 1.595, 14.576], [0.268, 4.088, 5.484], [0.856, 7.983, 5.586], [8.923, 4.876, 23.625], [2.124, 6.57, 17.813], [2.379, 3.123, 23.249], [4.592, 3.128, 17.996], [8.921, 1.377, 23.621], [0.907, 10.124, 21.864], [10.294, 8.374, 22.15], [0.714, 5.426, 14.939], [0.594, 10.139, 17.565], [0.905, 3.126, 21.862], [3.608, 10.288, 15.678], [0.481, 3.318, 17.275], [10.094, 5.061, 19.887], [3.63, 10.131, 21.666], [2.953, 1.766, 15.662], [2.38, 10.124, 23.251], [2.38, 6.623, 23.245], [7.63, 6.624, 23.253], [5.952, 10.107, 18.657], [6.329, 4.224, 18.55], [5.046, 8.376, 22.147], [4.704, 2.828, 16.002], [3.674, 8.376, 23.617], [4.031, 10.056, 19.451], [8.959, 6.841, 19.568], [5.744, 6.219, 15.28], [7.626, 3.124, 23.25], [3.874, 2.45, 12.182], [0.731, 5.064, 18.299], [1.003, 8.36, 18.255], [1.231, 1.375, 23.677], [5.422, 0.879, 15.774], [3.674, 4.874, 23.615], [10.293, 1.374, 22.15], [3.418, 2.974, 19.616], [6.482, 8.378, 23.678], [6.156, 3.123, 21.859], [4.73, 6.734, 17.849], [4.699, 1.391, 20.088], [10.112, 6.76, 17.85], [6.329, 8.061, 18.311], [3.632, 6.626, 21.661], [3.302, 4.39, 15.936], [6.158, 6.626, 21.863], [5.041, 1.374, 22.15], [1.233, 4.877, 23.675], [9.896, 1.277, 19.964], [8.881, 10.125, 21.666], [7.629, 10.124, 23.249], [10.292, 4.875, 22.15], [8.924, 8.374, 23.623], [6.414, 7.96, 14.589], [1.233, 8.372, 23.676], [3.533, 6.572, 19.466], [10.726, 1.41, 18.232], [7.288, 6.071, 18.648], [7.276, 2.734, 19.238], [10.424, 8.237, 19.955], [7.9, 8.56, 19.394], [8.88, 6.624, 21.667], [0.908, 6.624, 21.856], [6.482, 4.874, 23.674], [6.868, 8.714, 16.52], [2.558, 8.441, 19.509], [5.045, 4.874, 22.145], [6.48, 1.374, 23.676], [3.627, 3.12, 21.662], [3.672, 1.376, 23.625], [4.906, 4.859, 19.974], [8.878, 3.128, 21.665], [4.97, 8.211, 19.989], [6.16, 10.125, 21.857], [2.789, 10.407, 13.498], [5.797, 4.404, 11.741], [9.99, 5.978, 13.495], [10.173, 10.383, 13.747], [3.497, 6.1, 13.764], [0.568, 10.284, 11.207], [8.859, 4.045, 14.028], [1.484, 7.445, 12.781], [2.066, 1.677, 19.085], [7.482, 0.296, 16.0], [2.412, 0.894, 11.675], [2.056, 8.605, 15.77], [7.724, 0.613, 19.604], [1.223, 9.123, 13.99], [0.464, 2.523, 13.93], [2.34, 4.743, 19.475], [3.485, 10.039, 17.58], [3.531, 6.635, 15.831], [7.07, 4.715, 14.821], [6.546, 3.78, 16.567], [7.968, 9.302, 14.434], [1.548, 3.399, 15.392]]}, "run_times": ["melt and quench of 2 cells with the learned potential PET-MAD, 64 runs (166 atoms): 2,064 to 6,425 s each on 4 vCPUs (AMD EPYC, Intel Xeon).", "r²SCAN relaxation, 127 runs (166 atoms): 439 to 4,465 s each on 16 vCPUs (AMD EPYC, Intel Xeon).", "HSE06 single point, 4 runs (166 atoms): 802 to 1,595 s each on 16 vCPUs (AMD EPYC, Intel Xeon).", "r²SCAN relaxation, with no result as it passed its time limit: 21,604 s on 16 vCPUs (AMD EPYC)."]}